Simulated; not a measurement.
{"series": "Added F atoms in amorphous In₂O₃", "what_changes": "the site", "about": "These values are gathered from the members' own records, and the series may have further members that aren't given here. A pair of members is compared in the methods that have both. The methods disagree on it if two put it in opposite orders, each by more than any stated margin, and it's otherwise too close to tell if one is within that margin. Signs are counted likewise. A percentage is null where the mean size is within the margin. Agreement between methods doesn't show that they're right.", "quantities": [{"quantity": "the formation energy at charge −1, in eV", "methods_and_checks": ["Plane-wave PAW DFT in our DFT code, in periodic amorphous cells of about 72 metal atoms that a learned potential quenched and r²SCAN relaxed. r²SCAN found the structures, and the hybrids are single points there. DD-PBE0 has 1/ε∞ of exact exchange, and HISS is a double range-separated hybrid. Each site is an O that was chosen at random, apart from its cell's others. \"HSE06, relaxed\" is no single point, but has each structure converged again in HSE06. At each charge DFT relaxed starting structures about the site. Where a first round of those gave a form of the wanted sort, with an even number of electrons, a learned potential proposed more. The lowest form of that sort was taken, which needn't be the lowest in the cell. Where hops were searched, it then settled, step by step, into any lower minimum that it reaches with its charge kept, either over less than 0.2 eV or, if that minimum is no hop away, by a way no higher than its lowest hop. The film wasn't annealed about it. Only the ion F⁻ was searched, between the film's atoms or in the place of an O that it pushes out. The first starts lay within about 3.5 Å of the chosen O, and were followed wherever they relaxed to. A formation energy has the Fermi level at the same method's conduction edge, counts F from ½F₂ at rest, and has Kumagai and Oba's correction for a charge's images. A site that has no such form, as one that traps nothing, has no value. At 30 sites of ten such defects in three compositions, r²SCAN's search was repeated with up to twice the starts and other random shakes. Of their 55 forms, 51 kept their energy within 0.05 eV. The other four differed by 0.3 to 0.5 eV (20 to 35% of r²SCAN's mean gap), two each way, so a search can miss a lower form. In cells four times as large, relaxed again in r²SCAN at the lower cutoff and with no new search, 55 formation energies moved by 0.13 eV, and 39 levels by 0.12 (root mean squares; both about 9% of that gap). Those of charged added O, of two holes and of two trapped electrons moved by up to 0.5. At the same structures, 16 r²SCAN levels differed in VASP by 0.04 eV, and 47 formation energies by 0.08 (root mean squares; 3 and 6% of that gap). No energy or level of this defect in an amorphous film was compared with a measurement, so those and their trends with composition are unchecked. In crystals, the enthalpies of making ZnF₂ and GaF₃ from their metals' oxides and F₂, with O₂ given off, were compared with measured ones, at 298 K and with r²SCAN's harmonic modes. HSE06's were 2.5% off (0.05 eV for each F; a root mean square), within our bar of 0.2 eV, r²SCAN's and DD-PBE0's 3%, and HISS's 6%. HSE06's gap of amorphous InGaZnO₄ is 21% under measured ones, and DD-PBE0's and HISS's are 8 to 9% over."], "members": [{"member": "cell 1, site 115", "note": "Its own metals are In3.", "r²SCAN": -3.01, "HSE06": -2.85, "DD-PBE0": -3.14, "HISS": -3.55, "HSE06, relaxed": -2.88}, {"member": "cell 1, site 159", "note": "Its own metals are In3.", "r²SCAN": -2.81, "HSE06": -2.76, "DD-PBE0": -3.04, "HISS": -3.5, "HSE06, relaxed": -2.78}, {"member": "cell 2, site 152", "note": "Its own metals are In3. Its defect led to a lower form of the cell.", "r²SCAN": -3.33, "HSE06": -3.22, "DD-PBE0": -3.51, "HISS": -3.95, "HSE06, relaxed": -3.26}, {"member": "cell 2, site 78", "note": "Its own metals are In3. Its defect led to a lower form of the cell.", "r²SCAN": -3.33, "HSE06": -3.22, "DD-PBE0": -3.51, "HISS": -3.94, "HSE06, relaxed": -3.26}, {"member": "cell 3, site 100", "note": "Its own metals are In4. A form of it settled lower while its hops were searched.", "r²SCAN": -2.55, "HSE06": -2.37, "DD-PBE0": -2.65, "HISS": -2.99, "HSE06, relaxed": -2.41}, {"member": "cell 3, site 153", "note": "Its own metals are In3. A form of it settled lower while its hops were searched.", "r²SCAN": -2.81, "HSE06": -2.58, "DD-PBE0": -2.87, "HISS": -3.13, "HSE06, relaxed": -2.59}, {"member": "cell 4, site 116", "note": "Its own metals are In3. A form of it settled lower while its hops were searched.", "r²SCAN": -2.67, "HSE06": -2.52, "DD-PBE0": -2.8, "HISS": -3.18, "HSE06, relaxed": -2.53}, {"member": "cell 4, site 148", "note": "Its own metals are In2.", "r²SCAN": -2.63, "HSE06": -2.51, "DD-PBE0": -2.8, "HISS": -3.21, "HSE06, relaxed": -2.57}, {"member": "cell 5, site 153", "note": "Its own metals are In3.", "r²SCAN": -2.94, "HSE06": -2.97, "DD-PBE0": -3.24, "HISS": -3.86, "HSE06, relaxed": -3.0}, {"member": "cell 5, site 174", "note": "Its own metals are In3. A form of it settled lower while its hops were searched.", "r²SCAN": -2.93, "HSE06": -2.87, "DD-PBE0": -3.15, "HISS": -3.63, "HSE06, relaxed": -2.9}, {"member": "cell 6, site 162", "note": "Its own metals are In4.", "r²SCAN": -3.31, "HSE06": -3.3, "DD-PBE0": -3.58, "HISS": -4.16, "HSE06, relaxed": -3.32}, {"member": "cell 6, site 78", "note": "Its own metals are In4.", "r²SCAN": -3.31, "HSE06": -3.3, "DD-PBE0": -3.58, "HISS": -4.16, "HSE06, relaxed": -3.32}, {"member": "cell 7, site 129", "note": "Its own metals are In3. A form of it settled lower while its hops were searched.", "r²SCAN": -3.13, "HSE06": -3.06, "DD-PBE0": -3.34, "HISS": -3.7, "HSE06, relaxed": -3.09}, {"member": "cell 7, site 91", "note": "Its own metals are In2.", "r²SCAN": -2.74, "HSE06": -2.53, "DD-PBE0": -2.82, "HISS": -3.06, "HSE06, relaxed": -2.55}], "agreement": {"margin": 0.05, "all methods": {"on_each_member's_sign": {"agree": 14, "disagree": 0}, "on_each_pair's_order": {"agree": 73, "disagree": 6, "too_close_to_tell": 12}}, "HSE06 against r²SCAN": {"on_each_member's_sign": {"agree": 14, "disagree": 0}, "on_each_pair's_order": {"agree": 77, "disagree": 1, "too_close_to_tell": 13}, "mean_difference": 0.103, "mean_absolute_difference_as_percent_of_the_mean_size": 3.6, "mean_absolute_difference_in_changes_between_members_as_percent_of_their_mean_size": 28.5}, "DD-PBE0 against r²SCAN": {"on_each_member's_sign": {"agree": 14, "disagree": 0}, "on_each_pair's_order": {"agree": 77, "disagree": 1, "too_close_to_tell": 13}, "mean_difference": -0.181, "mean_absolute_difference_as_percent_of_the_mean_size": 6.1, "mean_absolute_difference_in_changes_between_members_as_percent_of_their_mean_size": 26.9}, "HISS against r²SCAN": {"on_each_member's_sign": {"agree": 14, "disagree": 0}, "on_each_pair's_order": {"agree": 74, "disagree": 6, "too_close_to_tell": 11}, "mean_difference": -0.609, "mean_absolute_difference_as_percent_of_the_mean_size": 20.5, "mean_absolute_difference_in_changes_between_members_as_percent_of_their_mean_size": 65.7}, "HSE06, relaxed against r²SCAN": {"on_each_member's_sign": {"agree": 14, "disagree": 0}, "on_each_pair's_order": {"agree": 76, "disagree": 1, "too_close_to_tell": 14}, "mean_difference": 0.0743, "mean_absolute_difference_as_percent_of_the_mean_size": 2.9, "mean_absolute_difference_in_changes_between_members_as_percent_of_their_mean_size": 28.7}}}, {"quantity": "the barrier of the lowest hop found at charge −1 (F moves to another place), in eV", "methods_and_checks": ["Plane-wave PAW DFT in our DFT code, in periodic amorphous cells of about 72 metal atoms that a learned potential quenched and r²SCAN relaxed. r²SCAN found the structures, and the hybrids are single points there. DD-PBE0 has 1/ε∞ of exact exchange, and HISS is a double range-separated hybrid. Each site is an O that was chosen at random, apart from its cell's others. \"HSE06, relaxed\" is no single point, but has each structure converged again in HSE06. At each charge DFT relaxed starting structures about the site. Where a first round of those gave a form of the wanted sort, with an even number of electrons, a learned potential proposed more. The lowest form of that sort was taken, which needn't be the lowest in the cell. Where hops were searched, it then settled, step by step, into any lower minimum that it reaches with its charge kept, either over less than 0.2 eV or, if that minimum is no hop away, by a way no higher than its lowest hop. The film wasn't annealed about it. Only the ion F⁻ was searched, between the film's atoms or in the place of an O that it pushes out. The first starts lay within about 3.5 Å of the chosen O, and were followed wherever they relaxed to. A hop moves the defect by over 1.5 Å, or changes which anions are bonded to each other. It keeps its charge all the way, and in r²SCAN has a barrier back of at least 0.15 eV. Ways on which the charge leaves for a band weren't aimed at, and don't count. A move of under 2.5 Å counts only if the ion both loses a metal and gains one. Changing places with an O was hardly searched. A hop may only cross the void that it's in, and leaving that can take several times as much, so the lowest doesn't show how mobile it is. A hop's barrier is r²SCAN's highest saddle over the start, with no zero-point energy or correction for images. Where it has several, those within 0.1 eV of that one were tested too, and some lower ones, as where its prefactor is large. Its rate adds the waiting time over any of them that lengthens the wait by a quarter or more in some method. An untested one may still be the slowest. A rate is along that one way, and counts no time in any minimum but the start. A hop's end may fall further. A single hop may be undone, so these aren't the activation energies of diffusion. A hop is a site's lowest of its sort in r²SCAN, even where the defect would sooner ionise. A site has no value where none of that sort was converged, and may have none where its search suggests a lower one, so those that have one needn't be typical. Nor has it one in a method in which the hop is shallow, with a filled level at its start or a counted saddle over the conduction edge or within 0.3 eV of it. Of a site's hops that end with the same sort of bonds among anions, only the lowest counts, and none does where a lower way was left unjoined. At 14 sites of seven such defects in two compositions, r²SCAN's search was repeated with about twice the starts and paths. Two, of F and Cl in an O's place, found lower starts and hadn't ended. Of the others' 14 lowest barriers, eight stayed within 0.05 eV, and six fell, by 3 to 23%, so a lower hop is often missed. Converged again in cells four times as large, in r²SCAN at the lower cutoff, 13 barriers moved by 0.06 eV (root mean square; 4% of their mean), and one of them by about 20%. Another, which moves 26 atoms, didn't converge there. At the same structures, 94 r²SCAN barriers, none of them O₂'s, differed in VASP by 0.05 eV (root mean square; 4% of their mean), and the oxide ion's by 9%. Against the RPA at the same structures, 131 barriers of F, Cl, N₂ and the oxide ion differed by 8% in r²SCAN, 4% in HSE06, 5% in DD-PBE0 and 14% in HISS (root mean squares, over their mean of 1.3 eV). These defects' prefactors weren't tested, and nor was the harmonic approximation. We know of no measured barrier or rate that is surely this defect's, so these values are unchecked."], "members": [{"member": "cell 1, site 159", "note": "Its own metals are In3.", "r²SCAN": 0.29, "HSE06": 0.32, "DD-PBE0": 0.32, "HISS": 0.41, "HSE06, relaxed": 0.32}, {"member": "cell 2, site 152", "note": "Its own metals are In3. Its defect led to a lower form of the cell.", "r²SCAN": 1.11, "HSE06": 1.08, "DD-PBE0": 1.09, "HISS": 1.1, "HSE06, relaxed": 1.1}, {"member": "cell 2, site 78", "note": "Its own metals are In3. Its defect led to a lower form of the cell.", "r²SCAN": 1.11, "HSE06": 1.08, "DD-PBE0": 1.09, "HISS": 1.1, "HSE06, relaxed": 1.1}, {"member": "cell 3, site 100", "note": "Its own metals are In4. It starts from a lower form than the first search's, into which it settled.", "r²SCAN": 1.06, "HSE06": 1.05, "DD-PBE0": 1.05, "HISS": 1.06, "HSE06, relaxed": 1.07}, {"member": "cell 3, site 153", "note": "Its own metals are In3.", "r²SCAN": 0.82, "HSE06": 0.9, "DD-PBE0": 0.9, "HISS": 0.99, "HSE06, relaxed": 0.9}, {"member": "cell 4, site 116", "note": "Its own metals are In3.", "r²SCAN": 1.27, "HSE06": 1.15, "DD-PBE0": 1.16, "HISS": 1.06, "HSE06, relaxed": 1.12}, {"member": "cell 4, site 148", "note": "Its own metals are In2.", "r²SCAN": 0.94, "HSE06": 1.05, "DD-PBE0": 1.05, "HISS": 1.22, "HSE06, relaxed": 1.09}, {"member": "cell 5, site 153", "note": "Its own metals are In3.", "r²SCAN": 1.17, "HSE06": 1.1, "DD-PBE0": 1.1, "HISS": 1.16, "HSE06, relaxed": 1.15}, {"member": "cell 5, site 174", "note": "Its own metals are In3. It starts from a lower form than the first search's, into which it settled.", "r²SCAN": 0.64, "HSE06": 0.81, "DD-PBE0": 0.8, "HISS": 1.04, "HSE06, relaxed": 0.81}, {"member": "cell 6, site 162", "note": "Its own metals are In4.", "r²SCAN": 1.44, "HSE06": 1.53, "DD-PBE0": 1.52, "HISS": 1.7, "HSE06, relaxed": 1.51}, {"member": "cell 6, site 78", "note": "Its own metals are In4.", "r²SCAN": 1.44, "HSE06": 1.53, "DD-PBE0": 1.52, "HISS": 1.7, "HSE06, relaxed": 1.51}, {"member": "cell 7, site 129", "note": "Its own metals are In3. It starts from a lower form than the first search's, into which it settled.", "r²SCAN": 1.3, "HSE06": 1.36, "DD-PBE0": 1.35, "HISS": 1.46, "HSE06, relaxed": 1.35}, {"member": "cell 7, site 91", "note": "Its own metals are In2.", "r²SCAN": 0.28, "HSE06": 0.28, "DD-PBE0": 0.28, "HISS": 0.3, "HSE06, relaxed": 0.27}], "agreement": {"margin": 0.05, "all methods": {"on_each_member's_sign": {"agree": 13, "disagree": 0}, "on_each_pair's_order": {"agree": 57, "disagree": 6, "too_close_to_tell": 15}}, "HSE06 against r²SCAN": {"on_each_member's_sign": {"agree": 13, "disagree": 0}, "on_each_pair's_order": {"agree": 64, "disagree": 0, "too_close_to_tell": 14}, "mean_difference": 0.0285, "mean_absolute_difference_as_percent_of_the_mean_size": 6.9, "mean_absolute_difference_in_changes_between_members_as_percent_of_their_mean_size": 21.6}, "DD-PBE0 against r²SCAN": {"on_each_member's_sign": {"agree": 13, "disagree": 0}, "on_each_pair's_order": {"agree": 65, "disagree": 0, "too_close_to_tell": 13}, "mean_difference": 0.0277, "mean_absolute_difference_as_percent_of_the_mean_size": 6.4, "mean_absolute_difference_in_changes_between_members_as_percent_of_their_mean_size": 20.0}, "HISS against r²SCAN": {"on_each_member's_sign": {"agree": 13, "disagree": 0}, "on_each_pair's_order": {"agree": 60, "disagree": 6, "too_close_to_tell": 12}, "mean_difference": 0.11, "mean_absolute_difference_as_percent_of_the_mean_size": 14.8, "mean_absolute_difference_in_changes_between_members_as_percent_of_their_mean_size": 43.5}, "HSE06, relaxed against r²SCAN": {"on_each_member's_sign": {"agree": 13, "disagree": 0}, "on_each_pair's_order": {"agree": 62, "disagree": 0, "too_close_to_tell": 16}, "mean_difference": 0.0331, "mean_absolute_difference_as_percent_of_the_mean_size": 6.4, "mean_absolute_difference_in_changes_between_members_as_percent_of_their_mean_size": 20.7}}}]}